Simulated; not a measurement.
{"formula": "InP", "space_group": "F-43m", "property": "quasiparticle band gap", "method": {"name": "G₀W₀ from r²SCAN, without phonons or spin–orbit coupling, but for the values that name the coupling", "program": "dft", "known_error": "In our tests on 16 semiconductors with heavy atoms, none an oxide, G₀W₀ from r²SCAN missed the measured band gap by 0.2 eV on average without spin–orbit coupling, and by 0.13 with it."}, "notes": ["For the gap with spin–orbit coupling, each band edge is moved as the coupling moves it in r²SCAN.", "The DFT code gives the quasiparticle levels, and our own scripts extrapolate them in plane waves and k-points and interpolate them onto a denser mesh of k-points."], "values": {"band_gap_eV": 1.45, "gap_type": "direct", "valence_top_at": "Γ", "conduction_bottom_at": "Γ", "least_direct_gap_eV": 1.45, "numerical_error_eV": 0.06, "quasiparticle_weight_at_valence_top": 0.76, "quasiparticle_weight_at_conduction_bottom": 0.79, "gap_between_the_same_states_in_r²SCAN_eV": 1.09, "gap_between_the_same_states_with_bare_exchange_eV": 6.1, "band_gap_with_spin_orbit_eV": 1.42, "least_direct_gap_with_spin_orbit_eV": 1.42}, "measured": ["The measured band gap is 1.42 eV, at 1.3 K, by photoluminescence, on an epitaxial film, taken here to be of the form with space group F-43m (Pavesi et al., Physical Review B, 1991).", "A measured gap includes the effects of vibrations and of spin–orbit coupling, which usually narrow it, and an optical one is lower again by the exciton's binding. Where the gap is indirect, a value that isn't said to be direct or indirect may be the lowest direct gap.", "Measured: band gap 1.29 eV (298 K).", "Measured: band gap 1.35 eV (cubic (-43m)).", "Measured: band gap 1.42 eV.", "Measured: band gap 1.35 eV (300 K).", "Measured: band gap 1.35 eV (sphalerite, at Γ)."], "structure": {"cell": {"a": 5.886}, "sites": [["In", "4a", 0, 0, 0], ["P", "4c", 0.25, 0.25, 0.25]], "relaxed_in": "r²SCAN+rVV10", "starting_structure": "a measured one from the Crystallography Open Database"}, "ground_state": {"method": "r²SCAN+rVV10", "program": "dft", "energy_above_hull_meV_per_atom": 0, "band_gap_eV": 1.06, "magnetic_order": "none"}, "notes_on_the_results": {"notes": ["G₀W₀ starts from r²SCAN without rVV10, whose gap on this structure is 1.09 eV.", "On 343 k-points, with the screening and the empty bands cut off at 100 eV, G₀W₀'s gap is an unconverged 1.42 eV. Extrapolating the mesh, from 125 and 343 points, changes that by +0.03 eV. Extrapolating the basis, by runs with harder PAW files and cutoffs of up to 600 eV on a coarser mesh, changes it by 0.00 eV. The numerical error is about ±0.06 eV, mostly from the basis."]}, "run_times": {"this_property": ["G₀W₀@r²SCAN quasiparticle energies with their ground state, 6 runs (2 atoms): from 2 s (2×2×2 k-mesh, 125 bands, 100 eV screening cutoff) to 2.4 min (2×2×2 k-mesh, 1,714 bands, 600 eV screening cutoff) on 4 vCPUs (Intel Xeon), summing to 4.8 min.", "r²SCAN+rVV10 single point with band energies, 2 runs (2 atoms, 6×6×6 k-mesh): 2 s (bands at 1 k-point) and 3 s (bands at 28 k-points) on 4 vCPUs (Intel Xeon).", "r²SCAN single point, 2 runs (2 atoms): 1 s (6×6×6 k-mesh) and 2 s (9×9×9 k-mesh) on 4 vCPUs (Intel Xeon).", "r²SCAN single point with band energies, 3 runs (2 atoms, 6×6×6 k-mesh): from 1 s (bands at 1 k-point) to 3 s (bands at 8 k-points) on 4 vCPUs (Intel Xeon), summing to 6 s.", "r²SCAN+SOC single point with band energies (2 atoms, 6×6×6 k-mesh, with a search for the band edges): 6 s on 4 vCPUs (Intel Xeon).", "Together these used 20 vCPU-minutes."]}}